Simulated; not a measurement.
{"material": "amorphous Hf₀.₇La₀.₃O₁.₃₅N₀.₃₄ on GaN", "family": "amorphous insulators on GaN and silicon carbide", "design": {"channel": "GaN", "host": "Hf", "guest": "La", "share": 0.3, "nitrogen": 0.2}, "what": "one periodic stack of amorphous Hf₀.₇La₀.₃O₁.₃₅N₀.₃₄ and GaN(0001), with two interfaces", "formula": "Ga120Hf28La12H18N136O59", "method": "Quenched from the melt with the learned potential PET-MAD, and partly relaxed in r²SCAN with the channel's inner planes held. The barriers use this stack's line-up, HSE06 edges for the channel, and dielectric-dependent PBE0 edges for the vibrating glass. The channel is two mirrored halves, whose backs are capped with hydrogen and face each other across a gap.", "check_against_measurements": {"summary": "Barriers for holes were compared with 18 photoemission values from three groups, mostly of simple oxides on GaN. A change of insulator within one group's values was 0.63 eV off, against 1.03 eV for predicting no change, but among the metal oxides alone it was hardly better than predicting no change. Barriers for electrons failed the same check (1.6 eV off, no better than no change), and oxynitrides, the interface's own dipole and the other properties are unchecked.", "properties": {"barrier for holes": {"bar": "missed, with an error in a change of 0.63 eV, where 0.5 was allowed and predicting no change gives 1.03", "least_change_taken_as_resolved": "0.65 eV"}}, "failed": {"barrier for electrons": "an error in a change of 1.63 eV, against a bar of 0.50 and 1.60 for predicting no change"}}, "known_limit": "Against 12 measured cases on GaN and SiC, ten of this method's conduction edges were within about 0.8 eV, as often high as low. MgO's was about 3 eV too low, and that of an oxide of Al and Ti 1.5 eV too high. So a change in the barrier for electrons between insulators was no better than predicting none.", "caveats": ["By our own rule, a cell is partly crystallised if its cations' strongest Bragg peak is over half a perfect crystal's. Glassy ones have 0.15 to 0.4 of it, and some lie between.", "The hybrid's gaps of these glasses can miss those of real films by about 2 eV either way. Silica's is 9.9 eV against a measured 8.9 (Afanas'ev and Stesmans, 2000), and MgO's barriers on GaN are 2.3 eV for holes and 0.1 for electrons, against a measured 1.2 and 2.8 (Supardan and colleagues, 2019)."], "against_photoemission": "This very pair wasn't compared. In the check's HfO₂ on GaN, the barrier for holes is 0.31 eV above the median of 2 series of measurements (whose values span 1.3 eV). Nitrogen moves the valence edge, and this design may miss by another amount.", "quench_ps": 13.8, "partly_crystallised": false, "strongest_bragg_peak_of_the_cations": 0.254, "barriers_ev": {"electrons": 1.228, "holes": 0.005}, "r2scan_gap_at_one_k_point_ev": 1.947, "largest_force_left_ev_angstrom": 0.113, "structure_from_learned_potential": {"lattice_angstrom": [[9.567, 5.524, 0.0], [-9.567, 5.524, 0.0], [0.0, 0.0, 46.024]], "sites_fractional": [["Ga", 0.9936, 0.502, 0.6106], ["Ga", 0.1664, 0.839, 0.6083], ["Ga", 0.9991, 0.0068, 0.6077], ["Ga", 0.1666, 0.3367, 0.6088], ["Ga", 0.3414, 0.6704, 0.6097], ["Ga", 0.3298, 0.1683, 0.61], ["Ga", 0.4991, 0.5008, 0.6082], ["Ga", 0.668, 0.8378, 0.6088], ["Ga", 0.4943, 0.001, 0.6099], ["Ga", 0.6603, 0.3304, 0.6104], ["Ga", 0.8339, 0.6721, 0.6095], ["Ga", 0.8269, 0.166, 0.6071], ["N", 0.1684, 0.6688, 0.5976], ["N", 0.3312, 0.0042, 0.5953], ["N", 0.1671, 0.1708, 0.595], ["N", 0.3331, 0.502, 0.5951], ["N", 0.5015, 0.8381, 0.5952], ["N", 0.4965, 0.3336, 0.5957], ["N", 0.666, 0.6693, 0.5961], ["N", 0.8316, 0.0015, 0.5943], ["N", 0.661, 0.1671, 0.5949], ["N", 0.8271, 0.501, 0.5964], ["N", 0.9989, 0.837, 0.5951], ["N", 0.9976, 0.3362, 0.5966], ["Ga", 0.1671, 0.6667, 0.5539], ["Ga", 0.3335, 0.001, 0.553], ["Ga", 0.1674, 0.1673, 0.5528], ["Ga", 0.3333, 0.5004, 0.5528], ["Ga", 0.5002, 0.8342, 0.5531], ["Ga", 0.4997, 0.333, 0.5532], ["Ga", 0.6669, 0.6671, 0.5532], ["Ga", 0.833, 0.9998, 0.5524], ["Ga", 0.6653, 0.1667, 0.5529], ["Ga", 0.8322, 0.4997, 0.5536], ["Ga", 0.9998, 0.8336, 0.5528], ["Ga", 1.0, 0.3341, 0.5534], ["N", 0.0, 0.5, 0.5393], ["N", 0.1667, 0.8333, 0.5393], ["N", 0.0, 0.0, 0.5393], ["N", 0.1667, 0.3333, 0.5393], ["N", 0.3333, 0.6667, 0.5393], ["N", 0.3333, 0.1667, 0.5393], ["N", 0.5, 0.5, 0.5393], ["N", 0.6667, 0.8333, 0.5393], ["N", 0.5, 0.0, 0.5393], ["N", 0.6667, 0.3333, 0.5393], ["N", 0.8333, 0.6667, 0.5393], ["N", 0.8333, 0.1667, 0.5393], ["Ga", 0.0, 0.5, 0.4968], ["Ga", 0.1667, 0.8333, 0.4968], ["Ga", 0.0, 0.0, 0.4968], ["Ga", 0.1667, 0.3333, 0.4968], ["Ga", 0.3333, 0.6667, 0.4968], ["Ga", 0.3333, 0.1667, 0.4968], ["Ga", 0.5, 0.5, 0.4968], ["Ga", 0.6667, 0.8333, 0.4968], ["Ga", 0.5, 0.0, 0.4968], ["Ga", 0.6667, 0.3333, 0.4968], ["Ga", 0.8333, 0.6667, 0.4968], ["Ga", 0.8333, 0.1667, 0.4968], ["N", 0.1667, 0.6667, 0.4829], ["N", 0.3333, 1.0, 0.4829], ["N", 0.1667, 0.1667, 0.4829], ["N", 0.3333, 0.5, 0.4829], ["N", 0.5, 0.8333, 0.4829], ["N", 0.5, 0.3333, 0.4829], ["N", 0.6667, 0.6667, 0.4829], ["N", 0.8333, 1.0, 0.4829], ["N", 0.6667, 0.1667, 0.4829], ["N", 0.8333, 0.5, 0.4829], ["N", 0.0, 0.8333, 0.4829], ["N", 1.0, 0.3333, 0.4829], ["Ga", 0.1667, 0.6667, 0.4403], ["Ga", 0.3333, 1.0, 0.4403], ["Ga", 0.1667, 0.1667, 0.4403], ["Ga", 0.3333, 0.5, 0.4403], ["Ga", 0.5, 0.8333, 0.4403], ["Ga", 0.5, 0.3333, 0.4403], ["Ga", 0.6667, 0.6667, 0.4403], ["Ga", 0.8333, 1.0, 0.4403], ["Ga", 0.6667, 0.1667, 0.4403], ["Ga", 0.8333, 0.5, 0.4403], ["Ga", 0.0, 0.8333, 0.4403], ["Ga", 1.0, 0.3333, 0.4403], ["N", 0.0, 0.5, 0.4264], ["N", 0.1667, 0.8333, 0.4264], ["N", 0.0, 0.0, 0.4264], ["N", 0.1667, 0.3333, 0.4264], ["N", 0.3333, 0.6667, 0.4264], ["N", 0.3333, 0.1667, 0.4264], ["N", 0.5, 0.5, 0.4264], ["N", 0.6667, 0.8333, 0.4264], ["N", 0.5, 0.0, 0.4264], ["N", 0.6667, 0.3333, 0.4264], ["N", 0.8333, 0.6667, 0.4264], ["N", 0.8333, 0.1667, 0.4264], ["Ga", 0.0, 0.5, 0.3839], ["Ga", 0.1667, 0.8333, 0.3839], ["Ga", 0.0, 0.0, 0.3839], ["Ga", 0.1667, 0.3333, 0.3839], ["Ga", 0.3333, 0.6667, 0.3839], ["Ga", 0.3333, 0.1667, 0.3839], ["Ga", 0.5, 0.5, 0.3839], ["Ga", 0.6667, 0.8333, 0.3839], ["Ga", 0.5, 0.0, 0.3839], ["Ga", 0.6667, 0.3333, 0.3839], ["Ga", 0.8333, 0.6667, 0.3839], ["Ga", 0.8333, 0.1667, 0.3839], ["N", 0.1667, 0.6667, 0.37], ["N", 0.3333, 1.0, 0.37], ["N", 0.1667, 0.1667, 0.37], ["N", 0.3333, 0.5, 0.37], ["N", 0.5, 0.8333, 0.37], ["N", 0.5, 0.3333, 0.37], ["N", 0.6667, 0.6667, 0.37], ["N", 0.8333, 1.0, 0.37], ["N", 0.6667, 0.1667, 0.37], ["N", 0.8333, 0.5, 0.37], ["N", 0.0, 0.8333, 0.37], ["N", 1.0, 0.3333, 0.37], ["H", 0.3333, 1.0, 0.3478], ["H", 0.1667, 0.1667, 0.3478], ["H", 0.3333, 0.5, 0.3478], ["H", 0.5, 0.8333, 0.3478], ["H", 0.6667, 0.6667, 0.3478], ["H", 0.6667, 0.1667, 0.3478], ["H", 0.8333, 0.5, 0.3478], ["H", 0.0, 0.8333, 0.3478], ["H", 1.0, 0.3333, 0.3478], ["Ga", 0.9968, 0.5037, 0.0039], ["Ga", 0.1682, 0.8387, 0.9991], ["Ga", 0.996, 0.9943, 0.9998], ["Ga", 0.1851, 0.3409, 0.0013], ["Ga", 0.3362, 0.6727, 0.9997], ["Ga", 0.3337, 0.1883, 0.0005], ["Ga", 0.4815, 0.4879, 0.0012], ["Ga", 0.661, 0.8303, 0.9961], ["Ga", 0.5033, 0.0091, 0.9993], ["Ga", 0.6677, 0.3342, 0.0031], ["Ga", 0.8273, 0.663, 0.9983], ["Ga", 0.8364, 0.17, 0.0015], ["N", 0.1698, 0.672, 0.0136], ["N", 0.3341, 0.0123, 0.0115], ["N", 0.1573, 0.1616, 0.015], ["N", 0.3332, 0.5125, 0.0165], ["N", 0.5004, 0.8389, 0.0126], ["N", 0.5038, 0.3361, 0.0164], ["N", 0.6564, 0.6617, 0.0119], ["N", 0.8292, 0.9962, 0.0126], ["N", 0.6696, 0.1686, 0.0154], ["N", 0.8303, 0.5032, 0.0159], ["N", 0.9971, 0.829, 0.0132], ["N", 0.0089, 0.3376, 0.013], ["Ga", 0.1684, 0.6681, 0.0564], ["Ga", 0.3337, 0.002, 0.0554], ["Ga", 0.1651, 0.1652, 0.0571], ["Ga", 0.3336, 0.5021, 0.0579], ["Ga", 0.5007, 0.8339, 0.0556], ["Ga", 0.5005, 0.3336, 0.0578], ["Ga", 0.6654, 0.6662, 0.0553], ["Ga", 0.8324, 0.9986, 0.0557], ["Ga", 0.6666, 0.1664, 0.0572], ["Ga", 0.8324, 0.5011, 0.0575], ["Ga", 0.9995, 0.8322, 0.0559], ["Ga", 0.0016, 0.3335, 0.0564], ["N", 0.0, 0.5, 0.0703], ["N", 0.1667, 0.8333, 0.0703], ["N", 0.0, 0.0, 0.0703], ["N", 0.1667, 0.3333, 0.0703], ["N", 0.3333, 0.6667, 0.0703], ["N", 0.3333, 0.1667, 0.0703], ["N", 0.5, 0.5, 0.0703], ["N", 0.6667, 0.8333, 0.0703], ["N", 0.5, 0.0, 0.0703], ["N", 0.6667, 0.3333, 0.0703], ["N", 0.8333, 0.6667, 0.0703], ["N", 0.8333, 0.1667, 0.0703], ["Ga", 0.0, 0.5, 0.1129], ["Ga", 0.1667, 0.8333, 0.1129], ["Ga", 0.0, 0.0, 0.1129], ["Ga", 0.1667, 0.3333, 0.1129], ["Ga", 0.3333, 0.6667, 0.1129], ["Ga", 0.3333, 0.1667, 0.1129], ["Ga", 0.5, 0.5, 0.1129], ["Ga", 0.6667, 0.8333, 0.1129], ["Ga", 0.5, 0.0, 0.1129], ["Ga", 0.6667, 0.3333, 0.1129], ["Ga", 0.8333, 0.6667, 0.1129], ["Ga", 0.8333, 0.1667, 0.1129], ["N", 0.1667, 0.6667, 0.1268], ["N", 0.3333, 1.0, 0.1268], ["N", 0.1667, 0.1667, 0.1268], ["N", 0.3333, 0.5, 0.1268], ["N", 0.5, 0.8333, 0.1268], ["N", 0.5, 0.3333, 0.1268], ["N", 0.6667, 0.6667, 0.1268], ["N", 0.8333, 1.0, 0.1268], ["N", 0.6667, 0.1667, 0.1268], ["N", 0.8333, 0.5, 0.1268], ["N", 0.0, 0.8333, 0.1268], ["N", 1.0, 0.3333, 0.1268], ["Ga", 0.1667, 0.6667, 0.1693], ["Ga", 0.3333, 1.0, 0.1693], ["Ga", 0.1667, 0.1667, 0.1693], ["Ga", 0.3333, 0.5, 0.1693], ["Ga", 0.5, 0.8333, 0.1693], ["Ga", 0.5, 0.3333, 0.1693], ["Ga", 0.6667, 0.6667, 0.1693], ["Ga", 0.8333, 1.0, 0.1693], ["Ga", 0.6667, 0.1667, 0.1693], ["Ga", 0.8333, 0.5, 0.1693], ["Ga", 0.0, 0.8333, 0.1693], ["Ga", 1.0, 0.3333, 0.1693], ["N", 0.0, 0.5, 0.1832], ["N", 0.1667, 0.8333, 0.1832], ["N", 0.0, 0.0, 0.1832], ["N", 0.1667, 0.3333, 0.1832], ["N", 0.3333, 0.6667, 0.1832], ["N", 0.3333, 0.1667, 0.1832], ["N", 0.5, 0.5, 0.1832], ["N", 0.6667, 0.8333, 0.1832], ["N", 0.5, 0.0, 0.1832], ["N", 0.6667, 0.3333, 0.1832], ["N", 0.8333, 0.6667, 0.1832], ["N", 0.8333, 0.1667, 0.1832], ["Ga", 0.0, 0.5, 0.2257], ["Ga", 0.1667, 0.8333, 0.2257], ["Ga", 0.0, 0.0, 0.2257], ["Ga", 0.1667, 0.3333, 0.2257], ["Ga", 0.3333, 0.6667, 0.2257], ["Ga", 0.3333, 0.1667, 0.2257], ["Ga", 0.5, 0.5, 0.2257], ["Ga", 0.6667, 0.8333, 0.2257], ["Ga", 0.5, 0.0, 0.2257], ["Ga", 0.6667, 0.3333, 0.2257], ["Ga", 0.8333, 0.6667, 0.2257], ["Ga", 0.8333, 0.1667, 0.2257], ["N", 0.1667, 0.6667, 0.2396], ["N", 0.3333, 1.0, 0.2396], ["N", 0.1667, 0.1667, 0.2396], ["N", 0.3333, 0.5, 0.2396], ["N", 0.5, 0.8333, 0.2396], ["N", 0.5, 0.3333, 0.2396], ["N", 0.6667, 0.6667, 0.2396], ["N", 0.8333, 1.0, 0.2396], ["N", 0.6667, 0.1667, 0.2396], ["N", 0.8333, 0.5, 0.2396], ["N", 0.0, 0.8333, 0.2396], ["N", 1.0, 0.3333, 0.2396], ["H", 0.3333, 1.0, 0.2618], ["H", 0.1667, 0.1667, 0.2618], ["H", 0.3333, 0.5, 0.2618], ["H", 0.5, 0.8333, 0.2618], ["H", 0.6667, 0.6667, 0.2618], ["H", 0.6667, 0.1667, 0.2618], ["H", 0.8333, 0.5, 0.2618], ["H", 0.0, 0.8333, 0.2618], ["H", 1.0, 0.3333, 0.2618], ["N", 0.1158, 0.9064, 0.8291], ["La", 0.9821, 0.2057, 0.6795], ["La", 0.7918, 0.8324, 0.7309], ["N", 0.8411, 0.2889, 0.7766], ["O", 0.3653, 0.2058, 0.923], ["Hf", 0.5307, 0.6655, 0.6752], ["O", 0.8494, 0.7015, 0.6502], ["N", 0.583, 0.0511, 0.759], ["O", 0.673, 0.644, 0.7008], ["O", 0.668, 0.3397, 0.9631], ["La", 0.7891, 0.497, 0.6802], ["O", 0.0566, 0.1417, 0.7851], ["Hf", 0.8584, 0.1113, 0.7796], ["O", 0.3779, 0.0379, 0.7139], ["O", 0.0067, 0.9865, 0.9589], ["O", 0.4882, 0.327, 0.6973], ["N", 0.5175, 0.8838, 0.9064], ["O", 0.3698, 0.6729, 0.6499], ["La", 0.3497, 0.978, 0.9232], ["N", 0.7234, 0.3954, 0.8134], ["N", 0.6028, 0.3024, 0.757], ["O", 0.9939, 0.0565, 0.8366], ["O", 0.8276, 0.4459, 0.728], ["O", 0.5891, 0.1471, 0.8464], ["N", 0.4676, 0.4741, 0.7946], ["Hf", 0.9739, 0.9142, 0.8052], ["O", 0.8923, 0.6248, 0.8616], ["Hf", 0.3344, 0.3456, 0.6747], ["O", 0.5235, 0.0206, 0.9596], ["La", 0.1843, 0.6728, 0.673], ["Hf", 0.1869, 0.0906, 0.8542], ["La", 0.5098, 0.4519, 0.7398], ["Hf", 0.1172, 0.7744, 0.7429], ["O", 0.0245, 0.741, 0.7028], ["N", 0.4778, 0.9966, 0.6511], ["O", 0.0405, 0.4255, 0.923], ["O", 0.6384, 0.3146, 0.6503], ["O", 0.1896, 0.8241, 0.9594], ["Hf", 0.8386, 0.8346, 0.9339], ["O", 0.0013, 0.0197, 0.6477], ["O", 0.1747, 0.6808, 0.8422], ["O", 0.1599, 0.8526, 0.6489], ["La", 0.7577, 0.3568, 0.8658], ["N", 0.3341, 0.3468, 0.9719], ["Hf", 0.6359, 0.9956, 0.6693], ["La", 0.555, 0.9236, 0.8544], ["O", 0.7244, 0.6205, 0.7656], ["O", 0.65, 0.6743, 0.9072], ["O", 0.968, 0.5253, 0.9649], ["O", 0.5913, 0.4995, 0.8552], ["La", 0.2233, 0.6349, 0.798], ["O", 0.1121, 0.1722, 0.8853], ["O", 0.8017, 0.1369, 0.6467], ["Hf", 0.6459, 0.1785, 0.8015], ["La", 0.1586, 0.1982, 0.9344], ["Hf", 0.6836, 0.0275, 0.9349], ["O", 0.7193, 0.192, 0.9096], ["O", 0.2359, 0.9817, 0.8814], ["La", 0.1242, 0.4902, 0.8754], ["O", 0.9297, 0.8323, 0.8944], ["O", 0.7942, 0.7513, 0.8227], ["O", 0.9163, 0.269, 0.8638], ["Hf", 0.0095, 0.8676, 0.6688], ["O", 0.0016, 0.9749, 0.7048], ["N", 0.2463, 0.6932, 0.7276], ["N", 0.3261, 0.2799, 0.8375], ["N", 0.897, 0.1138, 0.7354], ["O", 0.7843, 0.8916, 0.7792], ["O", 0.4427, 0.1477, 0.8015], ["O", 0.4946, 0.5019, 0.6492], ["O", 0.0409, 0.9112, 0.7593], ["Hf", 0.8337, 0.3566, 0.9383], ["O", 0.863, 0.0347, 0.9163], ["Hf", 0.5189, 0.3478, 0.8172], ["O", 0.6652, 0.1613, 0.6953], ["O", 0.8089, 0.6757, 0.9587], ["Hf", 0.621, 0.6959, 0.7959], ["Hf", 0.0928, 0.111, 0.7396], ["O", 0.1795, 0.3329, 0.649], ["Hf", 0.4075, 0.5054, 0.8508], ["N", 0.1682, 0.7102, 0.902], ["Hf", 0.4917, 0.7114, 0.9238], ["Hf", 0.766, 0.7094, 0.8675], ["Hf", 0.9082, 0.0907, 0.8733], ["Hf", 0.4145, 0.1118, 0.757], ["O", 0.2047, 0.4376, 0.7668], ["O", 0.3344, 0.1794, 0.6515], ["O", 0.3629, 0.5444, 0.8909], ["Hf", 0.455, 0.855, 0.741], ["O", 0.8292, 0.191, 0.9618], ["O", 0.0573, 0.4274, 0.6983], ["N", 0.6568, 0.8323, 0.954], ["O", 0.3005, 0.8896, 0.7655], ["O", 0.5687, 0.8503, 0.7047], ["La", 0.5625, 0.4228, 0.9328], ["Hf", 0.4753, 0.1523, 0.6767], ["Hf", 0.1461, 0.6352, 0.9416], ["O", 0.5084, 0.6993, 0.8315], ["O", 0.7145, 0.0469, 0.8135], ["Hf", 0.7357, 0.2325, 0.7365], ["O", 0.9794, 0.5178, 0.6501], ["N", 0.2251, 0.4597, 0.828], ["Hf", 0.094, 0.7776, 0.8664], ["N", 0.3807, 0.5238, 0.7026], ["O", 0.2956, 0.2106, 0.7573], ["O", 0.7428, 0.8965, 0.8649], ["O", 0.1865, 0.2574, 0.708], ["O", 0.4951, 0.7373, 0.7677], ["Hf", 0.2107, 0.4921, 0.7252], ["O", 0.663, 0.8409, 0.6499], ["Hf", 0.2424, 0.3333, 0.799], ["O", 0.0179, 0.6325, 0.7733], ["O", 0.3317, 0.6534, 0.9563], ["O", 0.7585, 0.4487, 0.9112], ["Hf", 0.8061, 0.4787, 0.7732]]}, "structure_after_r2scan": {"lattice_angstrom": [[9.567, 5.524, 0.0], [-9.567, 5.524, 0.0], [0.0, 0.0, 46.024]], "sites_fractional": [["Ga", 0.9936, 0.4984, 0.6105], ["Ga", 0.1693, 0.8349, 0.6083], ["Ga", 0.0002, 0.0024, 0.6077], ["Ga", 0.1683, 0.3338, 0.6092], ["Ga", 0.3429, 0.6682, 0.6098], ["Ga", 0.3309, 0.1659, 0.61], ["Ga", 0.5006, 0.4991, 0.6084], ["Ga", 0.6688, 0.8353, 0.6086], ["Ga", 0.4963, 0.9988, 0.6099], ["Ga", 0.6609, 0.3274, 0.6102], ["Ga", 0.835, 0.6693, 0.6096], ["Ga", 0.8292, 0.1641, 0.6081], ["N", 0.1693, 0.665, 0.5972], ["N", 0.3327, 0.002, 0.5952], ["N", 0.1679, 0.168, 0.595], ["N", 0.3343, 0.4995, 0.5951], ["N", 0.5025, 0.8356, 0.595], ["N", 0.4971, 0.3315, 0.5955], ["N", 0.6675, 0.6674, 0.5959], ["N", 0.8334, 0.9997, 0.5944], ["N", 0.6639, 0.165, 0.595], ["N", 0.8277, 0.4985, 0.5961], ["N", 0.0013, 0.8338, 0.5951], ["N", 0.9993, 0.3335, 0.5966], ["Ga", 0.1673, 0.6661, 0.554], ["Ga", 0.3337, 0.0009, 0.5531], ["Ga", 0.1675, 0.1671, 0.553], ["Ga", 0.3334, 0.5, 0.5531], ["Ga", 0.5003, 0.834, 0.5531], ["Ga", 0.4996, 0.3328, 0.5533], ["Ga", 0.667, 0.6669, 0.5533], ["Ga", 0.8331, 0.9998, 0.5526], ["Ga", 0.6659, 0.1665, 0.5531], ["Ga", 0.8321, 0.4996, 0.5537], ["Ga", 0.0, 0.8332, 0.553], ["Ga", 0.0001, 0.3336, 0.5537], ["N", 0.0, 0.5, 0.5393], ["N", 0.1667, 0.8333, 0.5393], ["N", 0.0, 0.0, 0.5393], ["N", 0.1667, 0.3333, 0.5393], ["N", 0.3333, 0.6667, 0.5393], ["N", 0.3333, 0.1667, 0.5393], ["N", 0.5, 0.5, 0.5393], ["N", 0.6667, 0.8333, 0.5393], ["N", 0.5, 0.0, 0.5393], ["N", 0.6667, 0.3333, 0.5393], ["N", 0.8333, 0.6667, 0.5393], ["N", 0.8333, 0.1667, 0.5393], ["Ga", 0.0, 0.5, 0.4968], ["Ga", 0.1667, 0.8333, 0.4968], ["Ga", 0.0, 0.0, 0.4968], ["Ga", 0.1667, 0.3333, 0.4968], ["Ga", 0.3333, 0.6667, 0.4968], ["Ga", 0.3333, 0.1667, 0.4968], ["Ga", 0.5, 0.5, 0.4968], ["Ga", 0.6667, 0.8333, 0.4968], ["Ga", 0.5, 0.0, 0.4968], ["Ga", 0.6667, 0.3333, 0.4968], ["Ga", 0.8333, 0.6667, 0.4968], ["Ga", 0.8333, 0.1667, 0.4968], ["N", 0.1667, 0.6667, 0.4829], ["N", 0.3333, 1.0, 0.4829], ["N", 0.1667, 0.1667, 0.4829], ["N", 0.3333, 0.5, 0.4829], ["N", 0.5, 0.8333, 0.4829], ["N", 0.5, 0.3333, 0.4829], ["N", 0.6667, 0.6667, 0.4829], ["N", 0.8333, 1.0, 0.4829], ["N", 0.6667, 0.1667, 0.4829], ["N", 0.8333, 0.5, 0.4829], ["N", 0.0, 0.8333, 0.4829], ["N", 1.0, 0.3333, 0.4829], ["Ga", 0.1667, 0.6667, 0.4403], ["Ga", 0.3333, 1.0, 0.4403], ["Ga", 0.1667, 0.1667, 0.4403], ["Ga", 0.3333, 0.5, 0.4403], ["Ga", 0.5, 0.8333, 0.4403], ["Ga", 0.5, 0.3333, 0.4403], ["Ga", 0.6667, 0.6667, 0.4403], ["Ga", 0.8333, 1.0, 0.4403], ["Ga", 0.6667, 0.1667, 0.4403], ["Ga", 0.8333, 0.5, 0.4403], ["Ga", 0.0, 0.8333, 0.4403], ["Ga", 1.0, 0.3333, 0.4403], ["N", 0.0, 0.5, 0.4264], ["N", 0.1667, 0.8333, 0.4264], ["N", 0.0, 0.0, 0.4264], ["N", 0.1667, 0.3333, 0.4264], ["N", 0.3333, 0.6667, 0.4264], ["N", 0.3333, 0.1667, 0.4264], ["N", 0.5, 0.5, 0.4264], ["N", 0.6667, 0.8333, 0.4264], ["N", 0.5, 0.0, 0.4264], ["N", 0.6667, 0.3333, 0.4264], ["N", 0.8333, 0.6667, 0.4264], ["N", 0.8333, 0.1667, 0.4264], ["Ga", 0.0, 0.5, 0.3839], ["Ga", 0.1667, 0.8333, 0.3839], ["Ga", 0.0, 0.0, 0.3839], ["Ga", 0.1667, 0.3333, 0.3839], ["Ga", 0.3333, 0.6667, 0.3839], ["Ga", 0.3333, 0.1667, 0.3839], ["Ga", 0.5, 0.5, 0.3839], ["Ga", 0.6667, 0.8333, 0.3839], ["Ga", 0.5, 0.0, 0.3839], ["Ga", 0.6667, 0.3333, 0.3839], ["Ga", 0.8333, 0.6667, 0.3839], ["Ga", 0.8333, 0.1667, 0.3839], ["N", 0.1667, 0.6667, 0.37], ["N", 0.3333, 1.0, 0.37], ["N", 0.1667, 0.1667, 0.37], ["N", 0.3333, 0.5, 0.37], ["N", 0.5, 0.8333, 0.37], ["N", 0.5, 0.3333, 0.37], ["N", 0.6667, 0.6667, 0.37], ["N", 0.8333, 1.0, 0.37], ["N", 0.6667, 0.1667, 0.37], ["N", 0.8333, 0.5, 0.37], ["N", 0.0, 0.8333, 0.37], ["N", 1.0, 0.3333, 0.37], ["H", 0.3333, 1.0, 0.3478], ["H", 0.1667, 0.1667, 0.3478], ["H", 0.3333, 0.5, 0.3478], ["H", 0.5, 0.8333, 0.3478], ["H", 0.6667, 0.6667, 0.3478], ["H", 0.6667, 0.1667, 0.3478], ["H", 0.8333, 0.5, 0.3478], ["H", 0.0, 0.8333, 0.3478], ["H", 1.0, 0.3333, 0.3478], ["Ga", 0.9983, 0.5022, 0.0038], ["Ga", 0.1693, 0.8353, 0.9987], ["Ga", 0.9972, 0.9916, 1.0], ["Ga", 0.1863, 0.3388, 0.0013], ["Ga", 0.3383, 0.6702, 0.9996], ["Ga", 0.3351, 0.1866, 0.0001], ["Ga", 0.4832, 0.486, 0.0011], ["Ga", 0.6627, 0.8279, 0.996], ["Ga", 0.5053, 0.0066, 0.9992], ["Ga", 0.6695, 0.3324, 0.0029], ["Ga", 0.8292, 0.6609, 0.9985], ["Ga", 0.8374, 0.1674, 0.0017], ["N", 0.1717, 0.6697, 0.0138], ["N", 0.3355, 0.0103, 0.0113], ["N", 0.159, 0.16, 0.015], ["N", 0.3349, 0.51, 0.0166], ["N", 0.5017, 0.8365, 0.0127], ["N", 0.5053, 0.3343, 0.0162], ["N", 0.6584, 0.6598, 0.0121], ["N", 0.8308, 0.9944, 0.0128], ["N", 0.6709, 0.1669, 0.0154], ["N", 0.8319, 0.5012, 0.016], ["N", 0.9992, 0.8269, 0.0134], ["N", 0.01, 0.336, 0.0131], ["Ga", 0.1686, 0.6679, 0.0563], ["Ga", 0.3339, 0.002, 0.0551], ["Ga", 0.1652, 0.165, 0.057], ["Ga", 0.3337, 0.502, 0.0578], ["Ga", 0.5008, 0.8336, 0.0555], ["Ga", 0.5007, 0.3335, 0.0576], ["Ga", 0.6653, 0.666, 0.0551], ["Ga", 0.8324, 0.9982, 0.0556], ["Ga", 0.6666, 0.1662, 0.057], ["Ga", 0.8324, 0.501, 0.0574], ["Ga", 0.9998, 0.8319, 0.0558], ["Ga", 0.0018, 0.3334, 0.0563], ["N", 0.0, 0.5, 0.0703], ["N", 0.1667, 0.8333, 0.0703], ["N", 0.0, 0.0, 0.0703], ["N", 0.1667, 0.3333, 0.0703], ["N", 0.3333, 0.6667, 0.0703], ["N", 0.3333, 0.1667, 0.0703], ["N", 0.5, 0.5, 0.0703], ["N", 0.6667, 0.8333, 0.0703], ["N", 0.5, 0.0, 0.0703], ["N", 0.6667, 0.3333, 0.0703], ["N", 0.8333, 0.6667, 0.0703], ["N", 0.8333, 0.1667, 0.0703], ["Ga", 0.0, 0.5, 0.1129], ["Ga", 0.1667, 0.8333, 0.1129], ["Ga", 0.0, 0.0, 0.1129], ["Ga", 0.1667, 0.3333, 0.1129], ["Ga", 0.3333, 0.6667, 0.1129], ["Ga", 0.3333, 0.1667, 0.1129], ["Ga", 0.5, 0.5, 0.1129], ["Ga", 0.6667, 0.8333, 0.1129], ["Ga", 0.5, 0.0, 0.1129], ["Ga", 0.6667, 0.3333, 0.1129], ["Ga", 0.8333, 0.6667, 0.1129], ["Ga", 0.8333, 0.1667, 0.1129], ["N", 0.1667, 0.6667, 0.1268], ["N", 0.3333, 1.0, 0.1268], ["N", 0.1667, 0.1667, 0.1268], ["N", 0.3333, 0.5, 0.1268], ["N", 0.5, 0.8333, 0.1268], ["N", 0.5, 0.3333, 0.1268], ["N", 0.6667, 0.6667, 0.1268], ["N", 0.8333, 1.0, 0.1268], ["N", 0.6667, 0.1667, 0.1268], ["N", 0.8333, 0.5, 0.1268], ["N", 0.0, 0.8333, 0.1268], ["N", 1.0, 0.3333, 0.1268], ["Ga", 0.1667, 0.6667, 0.1693], ["Ga", 0.3333, 1.0, 0.1693], ["Ga", 0.1667, 0.1667, 0.1693], ["Ga", 0.3333, 0.5, 0.1693], ["Ga", 0.5, 0.8333, 0.1693], ["Ga", 0.5, 0.3333, 0.1693], ["Ga", 0.6667, 0.6667, 0.1693], ["Ga", 0.8333, 1.0, 0.1693], ["Ga", 0.6667, 0.1667, 0.1693], ["Ga", 0.8333, 0.5, 0.1693], ["Ga", 0.0, 0.8333, 0.1693], ["Ga", 1.0, 0.3333, 0.1693], ["N", 0.0, 0.5, 0.1832], ["N", 0.1667, 0.8333, 0.1832], ["N", 0.0, 0.0, 0.1832], ["N", 0.1667, 0.3333, 0.1832], ["N", 0.3333, 0.6667, 0.1832], ["N", 0.3333, 0.1667, 0.1832], ["N", 0.5, 0.5, 0.1832], ["N", 0.6667, 0.8333, 0.1832], ["N", 0.5, 0.0, 0.1832], ["N", 0.6667, 0.3333, 0.1832], ["N", 0.8333, 0.6667, 0.1832], ["N", 0.8333, 0.1667, 0.1832], ["Ga", 0.0, 0.5, 0.2257], ["Ga", 0.1667, 0.8333, 0.2257], ["Ga", 0.0, 0.0, 0.2257], ["Ga", 0.1667, 0.3333, 0.2257], ["Ga", 0.3333, 0.6667, 0.2257], ["Ga", 0.3333, 0.1667, 0.2257], ["Ga", 0.5, 0.5, 0.2257], ["Ga", 0.6667, 0.8333, 0.2257], ["Ga", 0.5, 0.0, 0.2257], ["Ga", 0.6667, 0.3333, 0.2257], ["Ga", 0.8333, 0.6667, 0.2257], ["Ga", 0.8333, 0.1667, 0.2257], ["N", 0.1667, 0.6667, 0.2396], ["N", 0.3333, 1.0, 0.2396], ["N", 0.1667, 0.1667, 0.2396], ["N", 0.3333, 0.5, 0.2396], ["N", 0.5, 0.8333, 0.2396], ["N", 0.5, 0.3333, 0.2396], ["N", 0.6667, 0.6667, 0.2396], ["N", 0.8333, 1.0, 0.2396], ["N", 0.6667, 0.1667, 0.2396], ["N", 0.8333, 0.5, 0.2396], ["N", 0.0, 0.8333, 0.2396], ["N", 1.0, 0.3333, 0.2396], ["H", 0.3333, 1.0, 0.2618], ["H", 0.1667, 0.1667, 0.2618], ["H", 0.3333, 0.5, 0.2618], ["H", 0.5, 0.8333, 0.2618], ["H", 0.6667, 0.6667, 0.2618], ["H", 0.6667, 0.1667, 0.2618], ["H", 0.8333, 0.5, 0.2618], ["H", 0.0, 0.8333, 0.2618], ["H", 1.0, 0.3333, 0.2618], ["N", 0.1218, 0.8959, 0.8294], ["La", 0.9891, 0.1813, 0.6802], ["La", 0.8164, 0.8173, 0.7311], ["N", 0.8465, 0.2752, 0.7749], ["O", 0.3673, 0.1932, 0.9241], ["Hf", 0.5366, 0.6656, 0.6759], ["O", 0.8538, 0.6951, 0.65], ["N", 0.5859, 0.0391, 0.7575], ["O", 0.6759, 0.6381, 0.7007], ["O", 0.6723, 0.335, 0.9632], ["La", 0.7815, 0.4864, 0.68], ["O", 0.0616, 0.1285, 0.7846], ["Hf", 0.865, 0.0977, 0.777], ["O", 0.3648, 0.0374, 0.7141], ["O", 0.0082, 0.9804, 0.9595], ["O", 0.4982, 0.3261, 0.6963], ["N", 0.5241, 0.8754, 0.9065], ["O", 0.3712, 0.6676, 0.6495], ["La", 0.354, 0.9656, 0.9232], ["N", 0.7332, 0.3819, 0.8134], ["N", 0.6047, 0.2916, 0.7571], ["O", 0.0049, 0.0493, 0.8369], ["O", 0.8273, 0.439, 0.7278], ["O", 0.6022, 0.1348, 0.8466], ["N", 0.4772, 0.4639, 0.7963], ["Hf", 0.9825, 0.9072, 0.8053], ["O", 0.9023, 0.6153, 0.862], ["Hf", 0.3432, 0.3459, 0.6745], ["O", 0.5304, 0.0151, 0.9598], ["La", 0.1792, 0.6484, 0.6734], ["Hf", 0.1953, 0.0799, 0.8548], ["La", 0.5127, 0.442, 0.7405], ["Hf", 0.1246, 0.7593, 0.743], ["O", 0.0225, 0.7281, 0.7034], ["N", 0.4826, 0.9937, 0.6507], ["O", 0.0462, 0.4172, 0.9237], ["O", 0.6366, 0.3075, 0.6495], ["O", 0.1938, 0.8152, 0.9597], ["Hf", 0.8423, 0.8266, 0.9337], ["O", 0.0045, 0.0061, 0.6474], ["O", 0.1865, 0.67, 0.8424], ["O", 0.1673, 0.8408, 0.6489], ["La", 0.7662, 0.3468, 0.8659], ["N", 0.3365, 0.3447, 0.972], ["Hf", 0.6388, 0.993, 0.6693], ["La", 0.562, 0.9098, 0.8539], ["O", 0.7319, 0.6085, 0.7657], ["O", 0.6573, 0.6682, 0.9074], ["O", 0.9701, 0.5197, 0.9649], ["O", 0.5995, 0.4834, 0.8563], ["La", 0.2369, 0.6217, 0.798], ["O", 0.1209, 0.1638, 0.8858], ["O", 0.8091, 0.1342, 0.6476], ["Hf", 0.6553, 0.1648, 0.8014], ["La", 0.1616, 0.1916, 0.9348], ["Hf", 0.6895, 0.021, 0.9349], ["O", 0.7229, 0.1854, 0.91], ["O", 0.2468, 0.9693, 0.8809], ["La", 0.1341, 0.4786, 0.8755], ["O", 0.9367, 0.8253, 0.8947], ["O", 0.8029, 0.7417, 0.8231], ["O", 0.9252, 0.2594, 0.8645], ["Hf", 0.0192, 0.8563, 0.6686], ["O", 0.0271, 0.9737, 0.7037], ["N", 0.249, 0.6768, 0.7273], ["N", 0.3344, 0.2664, 0.8375], ["N", 0.9094, 0.0919, 0.734], ["O", 0.7924, 0.8774, 0.7784], ["O", 0.4528, 0.1342, 0.8022], ["O", 0.5008, 0.5018, 0.6491], ["O", 0.0519, 0.8999, 0.7594], ["Hf", 0.8382, 0.3501, 0.9385], ["O", 0.8676, 0.026, 0.9164], ["Hf", 0.529, 0.3357, 0.818], ["O", 0.6588, 0.1537, 0.6951], ["O", 0.8139, 0.6712, 0.9592], ["Hf", 0.6313, 0.6856, 0.796], ["Hf", 0.1094, 0.1015, 0.7394], ["O", 0.1843, 0.3271, 0.6491], ["Hf", 0.4166, 0.4937, 0.8501], ["N", 0.1776, 0.7005, 0.9022], ["Hf", 0.4958, 0.7025, 0.9237], ["Hf", 0.7753, 0.6996, 0.8677], ["Hf", 0.9174, 0.0811, 0.8734], ["Hf", 0.419, 0.0978, 0.7579], ["O", 0.2178, 0.4248, 0.7669], ["O", 0.3351, 0.1738, 0.6512], ["O", 0.3734, 0.5355, 0.8906], ["Hf", 0.4607, 0.8378, 0.7414], ["O", 0.8337, 0.1843, 0.962], ["O", 0.0545, 0.4052, 0.6988], ["N", 0.6605, 0.8253, 0.9542], ["O", 0.309, 0.8738, 0.7653], ["O", 0.5686, 0.8432, 0.7037], ["La", 0.5649, 0.4119, 0.9314], ["Hf", 0.4708, 0.1435, 0.6771], ["Hf", 0.1504, 0.6249, 0.9415], ["O", 0.5178, 0.6884, 0.8316], ["O", 0.7206, 0.0305, 0.8116], ["Hf", 0.7341, 0.2269, 0.7358], ["O", 0.9752, 0.5081, 0.6497], ["N", 0.2334, 0.446, 0.8284], ["Hf", 0.1046, 0.7661, 0.8656], ["N", 0.3848, 0.5205, 0.7021], ["O", 0.3057, 0.2053, 0.76], ["O", 0.7522, 0.8872, 0.8649], ["O", 0.2016, 0.2576, 0.7093], ["O", 0.5015, 0.723, 0.7681], ["Hf", 0.2105, 0.4724, 0.7252], ["O", 0.6646, 0.8385, 0.6492], ["Hf", 0.2493, 0.3162, 0.799], ["O", 0.0269, 0.6185, 0.7735], ["O", 0.3368, 0.6459, 0.9567], ["O", 0.7642, 0.4421, 0.9113], ["Hf", 0.8145, 0.4677, 0.7734]]}, "definitions": "The barrier for holes is the channel's valence edge less the insulator's, and that for electrons is the insulator's conduction edge less the channel's. By our own rule, the glass's valence edge passes over one filled level for every 20 anions, which in oxides usually puts it 0.2 to 0.7 eV under the highest, and with nitrogen can put it further. Its conduction edge passes over up to as many empty levels that are spread over fewer than ten atoms.", "run_times": ["r²SCAN and HSE06 on the channel's crystal (4 atoms): 11 s on 16 vCPUs (Intel Xeon).", "melt, quench and vibrations of the glass with PET-MAD, 6 runs (99 atoms): 1,258 to 2,766 s each on 4 vCPUs (AMD EPYC, Intel Xeon).", "r²SCAN relaxation of the glass in the DFT code, 6 runs (99 atoms): 297 to 1,242 s each on 16 vCPUs (Intel Xeon).", "levels of the glass in the DFT code, once with HSE06 and twice with dielectric-dependent PBE0, 6 runs (99 atoms): 712 to 1,100 s each on 16 vCPUs (Intel Xeon).", "melt and quench of the insulator on the channel with PET-MAD, 10 runs (283 atoms): 1,078 to 2,027 s each on 16 vCPUs (AMD EPYC, Intel Xeon).", "r²SCAN relaxation of the stack in the DFT code, 10 runs (373 atoms): 507 to 1,505 s each on 16 vCPUs (Intel Xeon)."]}